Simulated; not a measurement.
{"formula": "SnSb2Te4", "space_group": "R-3m", "property": "lattice thermal conductivity", "of": {"temperature_K": 300}, "method": {"name": "the phonons' Boltzmann equation with three-phonon, four-phonon and isotope scattering, and wave-like tunnelling between branches, on forces from r²SCAN+rVV10", "program": "The DFT code, phono3py 4.13 and FourPhonon 1.3, with our own scripts for the force constants", "known_error": "Our test against measurement left out runs that failed such a check."}, "notes": ["The crystal is taken as perfectly ordered, and any mixing of its elements on one kind of site, as in a solid solution, would usually lower the conductivity, and greatly if their masses differ widely.", "An element's sites are numbered in the order in which the structure lists them.", "Wavevectors q are in the reciprocal axes of the conventional cell.", "The values leave out spin–orbit coupling.", "The remaining notes are on the crystal's structure and ground state.", "Without spin–orbit coupling, a narrow gap in r²SCAN+rVV10 of a compound of Sb, Te, Hg or Tl can be too wide as well as too narrow.", "With spin–orbit coupling a gap in r²SCAN+rVV10 is usually too narrow, so it needn't be nearer the real one than the gap without."], "caution": "Some of these results are doubtful; see the notes after them.", "structure": {"cell": {"a": 4.337, "c": 41.917}, "sites": [["Sn", "3a", 0, 0, 0], ["Sb", "6c", 0, 0, 0.4254], ["Te", "6c", 0, 0, 0.1317], ["Te", "6c", 0, 0, 0.2884]], "relaxed_in": "r²SCAN+rVV10", "starting_structure": "a calculated one from the Materials Project"}, "values": {"conductivity_W_per_m_K": null}, "ground_state": {"method": "r²SCAN+rVV10", "program": "dft", "energy_above_hull_meV_per_atom": 1, "magnetic_order": "none"}, "notes_on_the_results": {"notes": ["The conductivity isn't settled, since much of the heat would pass by tunnelling between modes, which this method overestimates in a crystal of weakly bound layers, chains or molecules.", "The solution itself came to 1.17 W/(m K), as a mean over directions. That and the figures below may be far off, and count as no values. The force constants were fitted to the forces in 114 randomly displaced supercells, with Born charges found by perturbation theory with r²SCAN.", "By direction, the solution came to 1.46 W/(m K) in the plane of a and b, and 0.59 along c. The lowest isn't settled, since much of it is tunnelling between modes, which this method overestimates across weakly bound layers or chains.", "The heat capacity is 1.25 MJ/(m³ K). In displacements as large as classical thermal motion's, the cubic forces are 23% of the harmonic ones. The strongest bonds set that figure, which says little of a loosely held atom. Over all the modes, most of which carry little heat, the phonons' widths are on average 3.9% of their frequencies. Four-phonon collisions make 12% of the scattering of those that carry the heat.", "Half of the heat is carried by phonons below 37 cm⁻¹, and nine tenths below 98, in a spectrum that reaches 165. Half is carried by free paths of over 7.3 nm, in modes that hold 3.4% of the heat capacity. Half is carried by phonons that are faster than 1.3 km/s, and half by those that live longer than 5.4 ps. These medians follow whichever modes still carry the heat, so more scattering can raise them.", "By frequency, in steps of 20 cm⁻¹ from zero, the shares of the heat are 21, 33, 19, 9, 8, 4 and 4%, with 1% above 140. By branch, counted from the lowest at each wavevector, the first 6 carry 24, 16, 18, 6, 6 and 4%, and the other 15 together 24%.", "These are the 8 modes with the largest shares of the heat on this mesh of 1,521 wavevectors, each with its number of equivalent wavevectors, its frequency, speed and lifetime, and their joint share: branch 3 at q = (0, 1/13, 1/3), ×6, 21 cm⁻¹, 2.9 km/s, 22 ps, 2.7%; branch 3 at q = (0, 0, 1/3), ×2, 7 cm⁻¹, 2.5 km/s, 240 ps, 2.5%; branch 3 at q = (1/13, 0, 0), ×6, 22 cm⁻¹, 2.9 km/s, 16 ps, 2.4%; branch 1 at q = (1/13, 0, 1/3), ×6, 10 cm⁻¹, 1.7 km/s, 48 ps, 2.0%; branch 1 at q = (1/13, 0, 0), ×6, 12 cm⁻¹, 2.0 km/s, 28 ps, 1.9%; branch 2 at q = (1/13, 0, 1/3), ×6, 10 cm⁻¹, 1.7 km/s, 34 ps, 1.4%; branch 2 at q = (1/13, 0, 0), ×6, 12 cm⁻¹, 1.9 km/s, 20 ps, 1.2%; branch 3 at q = (0, 1/13, 2/3), ×6, 23 cm⁻¹, 2.2 km/s, 21 ps, 1.2%. The modes nearest Γ also stand for the longer waves that the mesh misses, so their shares, and those of the lowest frequencies, depend on the mesh.", "It would be 14% higher without four-phonon scattering, the same with one isotope of each element, and 1% lower by relaxation times, which treat every collision as resisting the flow. Tunnelling between modes gives 20% of it, or 0.23 W/(m K), which is left out of the shares of the heat above. Our own correction for the longest sound waves, which phono3py's mesh samples poorly, gives 4% of the conductivity. In grains of 100 nm, whose walls scatter every phonon, it is 1.02 W/(m K), or 87% as much. Of the heat in those grains, tunnelling aside, half is carried below 43 cm⁻¹ and nine tenths below 103, and the lowest three branches carry 53%. Tunnelling isn't calculated again for the mean values without four-phonon scattering, with one isotope of each element and in grains, but is held at 0.23 W/(m K).", "By the fitted force constants, the lowest optical mode at Γ is 34 cm⁻¹, moving the atoms mostly perpendicular to c, with 58% of its kinetic energy on Sb and 42% on Te (33% on Te1); and the lowest mode of the waves that double the cell, at q = (0, 0, 3/2), is 15 cm⁻¹, moving the atoms mostly perpendicular to c, with 47% of its kinetic energy on Te (25% on Te2 and 23% on Te1), 35% on Sb and 18% on Sn. Under 40 cm⁻¹ the fit can be off by tens of cm⁻¹, and can hide a weak instability.", "A separate calculation of its harmonic spectrum, by frozen waves, found no imaginary mode at its own wavevectors."]}, "run_times": {"this_property": ["Drawing of randomly displaced supercells: 1 s on 4 vCPUs (AMD EPYC).", "r²SCAN+rVV10 single point, 118 runs: from 8 s (21 atoms, 16 k-points) to 51 s (35 atoms, 24 k-points) on 16 vCPUs, summing to 43 min.", "r²SCAN DFPT permittivity and Born charges with their ground state (7 atoms, 196 k-points, 1,323-point k-mesh for the density and further k-points of its own for the field's response): 3.8 min on 16 vCPUs (AMD EPYC).", "phono3py and FourPhonon, phonon Boltzmann transport with three-phonon scattering and randomly sampled four-phonon processes, after a fit of force constants to given forces (7 atoms, 1,521 three-phonon q-points): 3.1 min on 16 vCPUs (AMD EPYC).", "Together these used 13 vCPU-hours."]}}